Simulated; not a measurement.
{"formula": "Sr4P2Te", "space_group": "Fd-3m", "property": "electric field gradients and quadrupole couplings", "method": {"name": "r²SCAN+rVV10", "program": "dft", "known_error": "In our tests on 74 crystals, 83 quadrupole couplings of various elements lay typically 10% from the measured ones, and within 25% four times in five, though small ones can be far off."}, "notes": ["The gradients are for atoms at rest. Vzz is the tensor's principal value of largest size. A coupling is the size of eQVzz/h, for the isotope's tabulated quadrupole moment Q (Stone, IAEA, INDC(NDS)-0833, 2021).", "Spin–orbit coupling is left out, which can move the gradients at and beside Te. In our tests it moved some heavy elements' by next to nothing, and Bi's in Bi₂Se₃ by over half.", "The remaining notes are on the crystal's structure and ground state.", "The gap in r²SCAN+rVV10 is typically 20 to 30% too narrow, by our tests."], "structure": {"origin_choice": 2, "cell": {"a": 13.007}, "sites": [["Sr", "32e", 0.2322, 0.2322, 0.2322], ["P", "16c", 0, 0, 0], ["Te", "8b", 0.375, 0.375, 0.375]], "relaxed_in": "r²SCAN+rVV10", "starting_structure": "a calculated one from the Alexandria database"}, "values": {"sites": {"Sr": {"Vzz_1e21_V_per_m2": -1.84, "asymmetry": 0.0, "Vzz_axis": "along ⟨111⟩ (towards a neighbouring Te)", "isotope": "87Sr", "quadrupole_coupling_size_MHz": 13.6, "highest_NQR_line_MHz": 2.26}, "P": {"Vzz_1e21_V_per_m2": -1.49, "asymmetry": 0.0}, "Te": {"Vzz_1e21_V_per_m2": 0.0}}}, "ground_state": {"method": "r²SCAN+rVV10", "program": "dft", "energy_above_hull_meV_per_atom": 77, "magnetic_order": "none"}, "notes_on_the_results": {"notes": ["Among the atoms of Sr, Vzz lies along 4 different directions.", "The remaining notes are on the crystal's structure and ground state.", "The crystal's relaxation began in space group I4_1/amd with 14 atoms in the primitive cell, and ended within 0.03 Å of the higher symmetry of space group Fd-3m."]}, "run_times": {"this_property": ["r²SCAN+rVV10 single point with electric field gradients (14 atoms, 75 k-points): 23 s on 4 vCPUs (AMD EPYC)."]}}